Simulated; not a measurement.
{"step": "PH* → H* + P*", "face": "δ-Ni₂Si(100)", "about": "Part of a network of reactions for the thermal atomic layer deposition of Ni2Si on itself. The slab was cut from the crystal at rev-vdW-DF2's lattice (a = 5.016, b = 3.715, c = 7.040 Å), and is 6.9 Å thick, with its lowest 44% of atoms held and Ni outermost. In rev-vdW-DF2 it had the lowest surface energy, by only 1 to 3%, of 57 endings of 9 low-index faces that aren't polar, each in its smallest cell, at chemical potentials midway between those of the film's equilibria with its two neighbouring solids. In rev-vdW-DF2's tests of this slab with Cl, CO and an adatom, a finer k-mesh than the energies' moved an energy of adsorption by up to 0.007 eV (0.5%), a wider cell (where the site was the same) by 0.009 eV (0.7%), and more held layers by 0.07 eV (5.0%), where the percentages are of those energies' mean size. The film is taken to be this form of the crystal, though it may grow in another, or be amorphous.", "method": "Plane-wave PAW DFT in our DFT code. rev-vdW-DF2 made the structures and vibrations, from starts that learned potentials proposed, and r²SCAN+rVV10, optB88-vdW and RPBE are single points on those structures. optB88-vdW is close kin to rev-vdW-DF2, so their agreement shows little, and RPBE has no dispersion, so it binds large fragments too weakly. A star marks what is adsorbed. Each fragment is alone in its cell on a clean face, where a film that grows is crowded and rough. Energies are electronic, with no zero-point energy unless they say so. The slab is Ni48Si24, with its lowest 32 atoms held, in a cell of 1.05 nm² by 22.5 Å, with a dipole correction. Its k-mesh is 2×2 shifted for structures and 3×3 for energies, which are extrapolated from a Gaussian smearing of 0.2 eV. Each energy had a search for lower electronic states. rev-vdW-DF2's also tested for a magnet, and the other methods have spin only where it found one. Wavenumbers are with the slab held still, so by the reduced mass the stretch of a bond to one of its atoms is too low, by up to about half where that atom is much the lighter. Reactants and products are each at their lowest found, and apart, from runs that aren't among those timed here. Atoms count as bonded within 1.22 times the sum of their covalent radii plus 0.1 Å, and hollows of different stacking aren't told apart.", "search": "The learned potential PET-MAD began 18 scans and 40 guesses with the bonds half made, and refined the lowest, which it also tried at 24 other places. Another learned potential climbed from 32 copies of the lowest tops. DFT tried 3 of the lowest paths, and a lower one may exist. Moves between sites and conformers are taken to be faster than the step. One calculator jumped between all these structures, which is the likely cause of any warning on its trajectory's energy.", "known_errors": ["Against 15 barriers of small molecules on Ru, Rh, Ir and NiAl, derived from measurements (three are those of functionals that match molecular beams, one of them RPBE), the mean absolute error was 0.41 eV (46% of the mean size) in rev-vdW-DF2, 0.50 (55%) in r²SCAN+rVV10, 0.35 (39%) in optB88-vdW and 0.16 (18%) in RPBE. On average rev-vdW-DF2 put the 7 from the gas 0.56 eV (77%) too low, the 5 splittings on the surface 0.29 eV (31%) too low and the 3 recombinations 0.28 eV (22%) too high. In rev-vdW-DF2, 29 differences between them of over 0.2 eV (0.87 on average) were 58% off, and 86% had the right sign. So rev-vdW-DF2 missed our pass mark (0.2 eV and 25%, with differences under 50% off and 85% right in sign). RPBE met it. Trends between faces are barely tested. No measured case had a halogen, a precursor or a large ligand, or was on Mo or a silicide.", "A random 162 steps were searched again on PET-MAD alone, about three times as hard and from another seed. In rev-vdW-DF2 its top was over 0.1 eV lower (about 14% of a typical barrier) in 24, and that much higher in 11. Only 10 of the lower ones were converged saddles that lead to the products, and those were at most 0.5 eV lower.", "As a test of the program alone, VASP made r²SCAN+rVV10 single points on the same structures for 1099 steps of smaller fragments without spin. Its barriers differed from our DFT code's by a mean 0.004 eV (0.6% of their mean size), and by at most 0.03."], "outcome": "The top is a saddle that was converged on DFT's forces, with a negative curvature along its mode. DFT relaxations from its two sides gave the structures before and after it. Those could stop at 0.05 eV/Å, so either may be a shelf and no true minimum.", "top_above_the_reactants_eV": {"rev-vdW-DF2": 0.1, "r²SCAN+rVV10": 0.09, "optB88-vdW": 0.13, "RPBE": 0.04, "range": "0.09 eV, of values near zero (0.04 eV without RPBE)"}, "reaction_energy_eV": {"rev-vdW-DF2": -0.37, "r²SCAN+rVV10": -0.34, "optB88-vdW": -0.34, "RPBE": -0.53, "range": "0.19 eV, 48% of their mean size (0.03 eV without RPBE)", "signs": "agree"}, "rates": {"about": "By transition-state theory, at kT/h over the highest in free energy of the top and the two sides, with no tunnelling, diffusion or count of equivalent paths. Where two fragments meet, a constant is per site, and is to be multiplied by both coverages. The adsorbate's atoms vibrate harmonically on a rigid slab, with imaginary modes and those under 50 cm⁻¹ raised to that, which understates the entropy of what is loosely bound.", "°C": [200, 300, 400], "forward": {"rev-vdW-DF2_zero_point_change_to_the_top_eV": -0.08, "rev-vdW-DF2_prefactor_over_the_top_at_300_°C_per_s": "1.1e+13", "log10_rate_constant_per_s": {"rev-vdW-DF2": [12.7, 12.8, 12.9], "r²SCAN+rVV10": [12.8, 12.9, 13.0], "optB88-vdW": [12.4, 12.6, 12.7], "RPBE": [13.0, 13.1, 13.1], "range": [0.6, 0.5, 0.4], "range_without_RPBE": [0.4, 0.3, 0.3]}}, "backward": {"rev-vdW-DF2_zero_point_change_to_the_top_eV": -0.03, "rev-vdW-DF2_prefactor_over_the_top_at_300_°C_per_s": "1.2e+13", "log10_rate_constant_per_s": {"rev-vdW-DF2": [8.3, 9.2, 9.8], "r²SCAN+rVV10": [8.7, 9.5, 10.1], "optB88-vdW": [8.3, 9.2, 9.8], "RPBE": [6.9, 8.1, 8.9], "range": [1.8, 1.4, 1.2], "range_without_RPBE": [0.4, 0.3, 0.3]}}}, "in_rev-vdW-DF2": {"apart": {"PH*": "P to 3 Ni and 1 Si", "H*": "H to 2 Ni", "P*": "P to 4 Ni and 1 Si"}, "along_the_path": {"before": {"eV_against_the_top_on_the_structures_mesh": -0.01, "parting_P1–H2_Å": 1.7, "bonded": "P to 3 Ni and 1 Si; H to 1 Ni"}, "top": {"eV_against_the_top_on_the_structures_mesh": 0.0, "parting_P1–H2_Å": 1.93, "bonded": "P to 3 Ni and 1 Si; H to 1 Ni"}, "after": {"eV_against_the_top_on_the_structures_mesh": -0.34, "parting_P1–H2_Å": 3.29, "bonded": "P to 4 Ni and 1 Si; H to 1 Ni and 1 Si"}}, "at_the_top": {"bonds_to_the_slab_Å": {"P1–Ni(s)": [2.22, 2.28, 2.48], "P1–Si(s)": [2.36], "H2–Ni(s)": [1.51]}, "bader_charge_e": -0.4, "bader_charges_e": {"P1": -0.26, "H2": -0.13}, "work_function_eV": {"clean": 4.95, "with_it": 5.06}, "d_band_centre_of_the_bonded_atoms_when_clean_eV": -1.43, "largest_move_of_a_slab_atom_Å": 0.68, "wavenumbers_cm-1": "329i 127 226 317 330 1760", "structure_Å": "P1 0.00 0.00 1.04; H2 -0.04 -1.87 1.50; Si(s) 0.04 0.30 -1.30; Ni(s) 2.07 -0.03 -0.34; Ni(s) 0.42 -1.95 0.06; Ni(s) -1.99 0.50 0.04"}}, "notes_on_the_results": {"doubts": ["P* moves an atom of the slab by 0.76 Å, so it doesn't simply lie on the face as that was cut."]}, "run_times": ["a search for a fragment's poses with the learned potential PET-MAD (74 atoms): 116 s on 16 vCPUs (AMD EPYC).", "a search for a step's saddles with the learned potential PET-MAD (74 atoms): 613 s on 16 vCPUs (AMD EPYC).", "rev-vdW-DF2 search for a saddle and its ends in our DFT code, with the learned potential PET-MAD choosing the steps, 2 runs (74 atoms): 379 to 1,068 s each on 16 vCPUs (AMD EPYC, Intel Xeon).", "rev-vdW-DF2 relaxation of a slab in our DFT code (72 atoms): 23 s on 16 vCPUs (AMD EPYC).", "rev-vdW-DF2 single point on a slab in our DFT code, with a search for lower electronic states, 3 runs (72 to 74 atoms): 21 to 325 s each on 16 vCPUs (AMD EPYC, Intel Xeon).", "r²SCAN+rVV10 single point on a slab in our DFT code, with a search for lower electronic states, 2 runs (72 to 74 atoms): 89 to 166 s each on 16 vCPUs (AMD EPYC, Intel Xeon).", "optB88-vdW single point on a slab in our DFT code, with a search for lower electronic states, 2 runs (72 to 74 atoms): 32 to 63 s each on 16 vCPUs (AMD EPYC, Intel Xeon).", "RPBE single point on a slab in our DFT code, with a search for lower electronic states, 2 runs (72 to 74 atoms): 26 to 52 s each on 16 vCPUs (AMD EPYC, Intel Xeon).", "searches for saddles and their ends with a learned potential, and not DFT (74 atoms): 22 s on one shared H100.", "rev-vdW-DF2 force constants of an adsorbate by finite differences in our DFT code (74 atoms): 349 s on 16 vCPUs (Intel Xeon)."]}